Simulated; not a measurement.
{"formula": "BaB2Se6", "space_group": "Cmce", "property": "Seebeck coefficient against doping and temperature", "of": {"carriers": "electrons"}, "method": {"name": "Boltzmann equation at a constant relaxation time, on HSE06's bands with spin–orbit coupling, as our own script fitted them to its levels and r²SCAN's", "program": "The DFT code and BoltzTraP2 26.3.1", "known_error": "In our only tests with gaps over 1 eV in r²SCAN, on three oxides and TiCoSb, whose gaps reach 2.2 eV, it fell short of all 14 measured coefficients, typically by a third. Our checks add no k-points between the lines that a note describes, so a value can occasionally be off by several times what they show, above all where many bands cross near an edge, as in a supercell."}, "notes": ["Each mass is that of one parabolic band with as many electrons and the same conductivity or Seebeck coefficient.", "The values without an axis are for grains of all orientations side by side.", "While one sign of carrier conducts, the coefficient depends on how the relaxation time changes with energy, and not on its length. The second set of values has scattering in proportion to the density of states, which in doped crystals missed measurements by more, nearly always falling short, and sometimes had the wrong sign.", "The highest power factor is sought among the dopings of 10¹⁷ to 10²¹ per cm³ that give the coefficient the carriers' own sign, and leave the Fermi level within 0.5 eV of the gap.", "Doping only moves the Fermi level in the static crystal's bands, which is crude at 10²¹ per cm³. Phonon drag and polarons are left out, and whether the crystal can be so doped or so heated isn't calculated.", "The remaining notes are on the crystal's structure and ground state.", "The gap in r²SCAN is typically 20 to 30% too narrow, by our tests."], "structure": {"cell": {"a": 11.398, "b": 7.715, "c": 10.515}, "sites": [["Ba", "4a", 0, 0, 0], ["B", "8d", 0.3867, 0, 0], ["Se", "8f", 0, 0.0993, 0.3634], ["Se", "16g", 0.208, 0.1853, 0.5921]], "relaxed_in": "r²SCAN", "starting_structure": "a measured one from the Crystallography Open Database"}, "values": {"net_doping_per_cm3": [1e+18, 1e+19, 1e+20, 1e+21], "seebeck_coefficient_microvolt_per_K": {"300 K": [-614, -416, -223, -68], "600 K": [-696, -498, -301, -120], "900 K": [-739, -541, -344, -153]}, "seebeck_coefficient_with_scattering_by_density_of_states_microvolt_per_K": {"300 K": [-571, -373, -180, -38], "600 K": [-649, -450, -254, -80], "900 K": [-695, -497, -300, -115]}, "seebeck_coefficient_by_axis_microvolt_per_K": {"a": {"300 K": [-636, -438, -244, -77], "600 K": [-714, -515, -318, -129], "900 K": [-753, -554, -356, -162]}, "b": {"300 K": [-600, -402, -209, -44], "600 K": [-672, -474, -277, -94], "900 K": [-715, -516, -319, -130]}, "c": {"300 K": [-620, -422, -230, -80], "600 K": [-709, -511, -315, -132], "900 K": [-752, -553, -355, -162]}}, "conductivity_over_relaxation_time_1e18_per_ohm_m_s": {"300 K": [0.022, 0.22, 2.2, 19], "600 K": [0.02, 0.2, 1.9, 17], "900 K": [0.017, 0.17, 1.7, 15]}, "conductivity_over_relaxation_time_by_axis_1e18_per_ohm_m_s": {"a": {"300 K": [0.0095, 0.095, 0.99, 11], "600 K": [0.01, 0.1, 1.0, 9.8], "900 K": [0.0094, 0.094, 0.93, 8.8]}, "b": {"300 K": [0.029, 0.29, 2.8, 19], "600 K": [0.022, 0.22, 2.2, 16], "900 K": [0.017, 0.17, 1.7, 13]}, "c": {"300 K": [0.028, 0.28, 2.8, 27], "600 K": [0.027, 0.27, 2.7, 25], "900 K": [0.025, 0.25, 2.5, 23]}}, "fermi_level_above_the_conduction_band_bottom_eV": {"300 K": [-0.12, -0.06, 0.0, 0.13], "600 K": [-0.3, -0.18, -0.06, 0.11], "900 K": [-0.5, -0.32, -0.14, 0.08]}, "conductivity_mass_in_electron_masses": {"300 K": [1.3, 1.3, 1.3, 1.5], "600 K": [1.4, 1.4, 1.5, 1.7], "900 K": [1.7, 1.7, 1.7, 1.9]}, "seebeck_mass_in_electron_masses": {"300 K": [2.5, 2.5, 2.5, 2.3], "600 K": [2.4, 2.4, 2.4, 2.2], "900 K": [2.2, 2.2, 2.2, 2.1]}, "highest_power_factor_over_relaxation_time_1e10_W_per_m_K2_s": {"300 K": 13, "600 K": 27, "900 K": 36}, "doping_at_that_power_factor_per_cm3": {"300 K": 3e+20, "600 K": 5e+20, "900 K": 7e+20}, "seebeck_coefficient_at_that_power_factor_microvolt_per_K": {"300 K": -145, "600 K": -164, "900 K": -177}, "gap_of_these_bands_eV": 2.7}, "ground_state": {"method": "r²SCAN", "program": "dft", "energy_above_hull_meV_per_atom": 4, "magnetic_order": "none"}, "notes_on_the_results": {"notes": ["The bands are r²SCAN's, corrected by a fit to HSE06's own levels at 37 k-points. Near the edges the fit misses a point that is left out of it by about 2 meV, on average.", "The bands have a gap of 2.70 eV, against a gap of 2.05 eV in r²SCAN with spin–orbit coupling.", "Within 0.3 eV of their bottom, the conduction bands have minima at the zone-boundary point k = (1, 0, 0) (one valley), at a point near k = (0, 0.37, 0) (2 valleys, 0.05 eV higher), at Γ (one valley, 0.19 eV higher) and at a point near k = (0, 0.13, 0) (2 valleys, 0.25 eV higher). Here k is in the reciprocal axes of the conventional cell. Valleys with a barrier of under 15 meV between them count as one. Where two bands cross, the interpolation can make the crossing look like a valley.", "The sums count the calculated bands' states within 1.2 eV of the band edges, with BoltzTraP2's limit on the Fermi function's argument (fd._FD_XMAX) set to 60. For the second set, our script finds the mean squared velocity at each energy in bins of 0.005 meV, on up to eight randomly shifted k-meshes.", "BoltzTraP2 interpolated the bands from 488 k-points that symmetry leaves distinct, and misses further points near the edges by about 1 meV. The crystal's lattice planes lie up to 10.5 Å apart, so each k-point near a band edge was put on a line of 12 across the zone, at right angles to those planes. As a check, the sums were repeated with lines of half as many, and with a Fourier series that is smoother from one line to the next, each time with other random shifts. That changes the given tables of Seebeck coefficients and conductivities by 2% or less, with a coefficient's size taken as at least 86 μV/K and at most 500."]}, "run_times": {"this_property": ["r²SCAN+SOC single point with band energies, 7 runs (18 atoms, 24 k-points): from 16 s (bands at 6 k-points) to 69 s (bands at 62 k-points) on 16 vCPUs (AMD EPYC), summing to 4.4 min.", "Gaussian-process model of a hybrid's correction to the bands, 3 runs: 1 to 2 s each on 4 vCPUs (AMD EPYC), summing to 4 s.", "HSE06+SOC single point with band energies, 5 runs (18 atoms, 16 k-points, bands at 6 k-points, light settings): 90 s to 2.0 min each on 32 vCPUs (AMD EPYC), summing to 9.1 min.", "r²SCAN+SOC single point with band energies, 5 runs (18 atoms, 24 k-points, bands at 66 k-points): 66 s to 3.4 min each on 16 vCPUs (Intel Xeon), summing to 10 min.", "BoltzTraP2, band interpolation and Boltzmann transport, 3 runs (18 atoms, 13 bands): from 13 s to 14 s (both of those: 488 irreducible k-points) on 4 vCPUs (AMD EPYC), summing to 40 s.", "BoltzTraP2, band interpolation and search for valleys (18 atoms, 13 bands, 164 irreducible k-points): 1 s on 4 vCPUs (AMD EPYC).", "Together these used 8.8 vCPU-hours."]}}